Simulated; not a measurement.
{"material": "amorphous Si₁O₀.₈N₀.₈ on Si₃Ge", "family": "amorphous insulators on silicon, germanium and other cubic channels", "design": {"channel": "Si3Ge", "host": "Si", "guest": null, "share": 0.2, "nitrogen": 0.5}, "what": "one periodic stack of amorphous Si₁O₀.₈N₀.₈ and Si₃Ge(001), with two interfaces", "formula": "Ge24N50O51Si119", "method": "A stack is periodic, with two abrupt interfaces on Si₃Ge(001), and has no native oxide, interlayer, hydrogen or fixed charge. The insulator has just enough extra anions to take the electrons of the faces' cut bonds. The channel is an unstrained, ordered cell of eight atoms, and not a random alloy. The insulator was melted and quenched between the faces by the learned potential PET-MAD, with every mass set to 25 u, under restraints that keep the channel whole, its back bonds free of anions, the anions apart and the film unpolarised. Then r²SCAN relaxed it for up to about eight steps at one k-point, with the channel's inner planes held, and lined up the two sides by the potentials at their atoms. The insulator's edges are medians over 5 cells of the glass alone, which PET-MAD quenched and r²SCAN relaxed. They are from PBE0 with 1/ε∞ of exact exchange, in one snapshot of PET-MAD's zero-point and 300 K vibrations. The channel's edges are HSE06's at r²SCAN's lattice, with the valence edge raised as spin–orbit coupling raises r²SCAN's. The code is our DFT code, but for the channel's lattice and spin–orbit shift and the glass's ε∞, which are VASP's.", "check_against_measurements": {"summary": "This method failed its check, against internal photoemission from one group on 12 channels and photoemission from seven groups on silicon. Between channels, a change in the insulator's conduction edge over the channel's valence edge was 0.68 eV off (root mean square), where 0.5 was allowed and predicting no change gives 0.70. A change of insulator was 0.69 eV off for electrons, against 0.64, and 0.87 for holes, against 0.92. Without silica, both were about twice as far off as predicting no change. Against internal photoemission, the conduction edges of insulators other than silica lay 0.5 eV too low on silicon, on average, and 0.5 eV too high on germanium. Barriers for holes were 0.7 eV too high on average, and Al₂O₃'s and HfO₂'s on silicon 0.9 to 2.3 eV too high. Nine of the alloy channels weren't compared, SiGe among them. The channel's gap, which the barrier for electrons subtracts, is unchecked, as are the density, the permittivity and the bonds.", "properties": {}}, "caveats": ["The potential feels no long-range field, and it sets where the ions near the interface end up, and so the interface's dipole. Melting eight pairs again in r²SCAN moved their mean barriers by up to 0.7 eV, and the standard errors leave that out.", "A stack has a gap if r²SCAN gives it over 0.3 eV at its one k-point. The others are averaged in, and the mean is unsound if they are the majority.", "By our own rule, a cell is partly crystallised if its cations' strongest Bragg peak is over half a perfect crystal's. Glassy ones have 0.15 to 0.4 of it, and some lie between.", "The hybrid's gaps of these glasses can miss those of real films by about 2 eV either way. Silica's is 9.9 eV against a measured 8.9 (Afanas'ev and Stesmans, 2000)."], "against_photoemission": "This very pair wasn't compared. In the check's SiO₂ on Si, the insulator's conduction edge over the channel's valence edge is 0.11 eV below the median of 3 series of measurements (whose values span 0.2 eV), and the barrier for holes is 1.13 eV above the median of 5 series of measurements (whose values span 0.5 eV). Nitrogen moves the valence edge, and this design may miss by another amount.", "this_stack": {"electron_barrier_ev": null, "hole_barrier_ev": null, "r2scan_gap_at_one_k_point_ev": 0.261}, "mean_of_all_stacks": {"electron_barrier_ev": null, "hole_barrier_ev": null, "percent_with_a_gap": 20.0}, "partly_crystallised": false, "strongest_bragg_peak_of_the_cations": 0.24, "mean_atom_of_the_channel_faces": {"bonds_to_insulator_anions": 1.875, "bonds_to_insulator_cations": 0.188, "bonds_along_the_face": 0.0, "share_with_under_four_bonds": 0.125}, "largest_force_left_ev_angstrom": 0.07, "quench_ps": 13.8, "structure_from_learned_potential": {"lattice_angstrom": [[10.99, 0.0, 0.0], [0.0, 10.99, 0.0], [0.0, 0.0, 32.78]], "sites_fractional": [["Si", 0.0374, 0.0138, 0.4215], ["Si", 0.2347, 0.2201, 0.4162], ["Si", 0.9662, 0.451, 0.4183], ["Si", 0.2523, 0.7634, 0.4263], ["Si", 0.4594, 0.9831, 0.421], ["Si", 0.745, 0.2619, 0.4223], ["Si", 0.532, 0.5274, 0.4228], ["Si", 0.7498, 0.7068, 0.4257], ["Ge", 0.1139, 0.3551, 0.3761], ["Si", 0.3792, 0.1249, 0.3738], ["Ge", 0.1248, 0.8666, 0.3765], ["Si", 0.3779, 0.6314, 0.3835], ["Ge", 0.622, 0.378, 0.3774], ["Si", 0.8786, 0.126, 0.3838], ["Ge", 0.6272, 0.8663, 0.3878], ["Si", 0.8794, 0.6133, 0.3779], ["Si", 0.99, 0.2386, 0.334], ["Ge", 0.2497, 0.9976, 0.3341], ["Si", 0.9968, 0.7451, 0.3358], ["Ge", 0.2502, 0.4996, 0.3392], ["Si", 0.502, 0.2522, 0.3347], ["Ge", 0.751, 0.9975, 0.3406], ["Si", 0.4983, 0.752, 0.3384], ["Ge", 0.7494, 0.5002, 0.3342], ["Si", 0.1236, 0.1264, 0.2934], ["Si", 0.3764, 0.3736, 0.2934], ["Si", 0.1236, 0.6264, 0.2934], ["Si", 0.3764, 0.8736, 0.2934], ["Si", 0.6236, 0.1264, 0.2934], ["Si", 0.8764, 0.3736, 0.2934], ["Si", 0.6236, 0.6264, 0.2934], ["Si", 0.8764, 0.8736, 0.2934], ["Si", 0.9986, 0.0014, 0.2524], ["Si", 0.2514, 0.2486, 0.2524], ["Si", 0.9986, 0.5014, 0.2524], ["Si", 0.2514, 0.7486, 0.2524], ["Si", 0.4986, 0.0014, 0.2524], ["Si", 0.7514, 0.2486, 0.2524], ["Si", 0.4986, 0.5014, 0.2524], ["Si", 0.7514, 0.7486, 0.2524], ["Ge", 0.1236, 0.3736, 0.2105], ["Si", 0.3764, 0.1264, 0.2105], ["Ge", 0.1236, 0.8736, 0.2105], ["Si", 0.3764, 0.6264, 0.2105], ["Ge", 0.6236, 0.3736, 0.2105], ["Si", 0.8764, 0.1264, 0.2105], ["Ge", 0.6236, 0.8736, 0.2105], ["Si", 0.8764, 0.6264, 0.2105], ["Si", 0.9986, 0.2486, 0.1676], ["Ge", 0.2514, 0.0014, 0.1676], ["Si", 0.9986, 0.7486, 0.1676], ["Ge", 0.2514, 0.5014, 0.1676], ["Si", 0.4986, 0.2486, 0.1676], ["Ge", 0.7514, 0.0014, 0.1676], ["Si", 0.4986, 0.7486, 0.1676], ["Ge", 0.7514, 0.5014, 0.1676], ["Si", 0.1236, 0.1264, 0.1257], ["Si", 0.3764, 0.3736, 0.1257], ["Si", 0.1236, 0.6264, 0.1257], ["Si", 0.3764, 0.8736, 0.1257], ["Si", 0.6236, 0.1264, 0.1257], ["Si", 0.8764, 0.3736, 0.1257], ["Si", 0.6236, 0.6264, 0.1257], ["Si", 0.8764, 0.8736, 0.1257], ["Si", 0.0081, 0.9925, 0.0839], ["Si", 0.2537, 0.2481, 0.0824], ["Si", 0.0032, 0.4948, 0.0832], ["Si", 0.2554, 0.7454, 0.0828], ["Si", 0.5015, 0.999, 0.0843], ["Si", 0.7659, 0.2416, 0.0864], ["Si", 0.498, 0.5027, 0.0874], ["Si", 0.7586, 0.7484, 0.0834], ["Ge", 0.1179, 0.361, 0.038], ["Si", 0.3932, 0.1323, 0.0414], ["Ge", 0.1311, 0.8673, 0.0384], ["Si", 0.3801, 0.6151, 0.0419], ["Ge", 0.6458, 0.3884, 0.0531], ["Si", 0.8919, 0.1204, 0.0428], ["Ge", 0.6269, 0.8724, 0.0422], ["Si", 0.9026, 0.6373, 0.0411], ["Si", 0.0172, 0.214, 0.9915], ["Ge", 0.2518, 0.0172, 0.9974], ["Si", 0.0416, 0.7214, 0.9908], ["Ge", 0.2465, 0.4943, 0.9972], ["Si", 0.5506, 0.2542, 0.0104], ["Ge", 0.743, 0.0248, 0.0004], ["Si", 0.5179, 0.7265, 0.0023], ["Ge", 0.7384, 0.5392, 0.008], ["Si", 0.7642, 0.443, 0.5662], ["O", 0.4968, 0.357, 0.9796], ["O", 0.8632, 0.1876, 0.8661], ["O", 0.1003, 0.5083, 0.9134], ["O", 0.6513, 0.4818, 0.6655], ["N", 0.6798, 0.4936, 0.8522], ["Si", 0.0236, 0.6285, 0.7941], ["N", 0.6999, 0.9017, 0.6716], ["O", 0.3289, 0.1292, 0.7425], ["Si", 0.1542, 0.4835, 0.7314], ["O", 0.4362, 0.2078, 0.592], ["N", 0.6745, 0.1834, 0.9904], ["N", 0.8317, 0.0534, 0.7205], ["O", 0.9326, 0.4004, 0.875], ["O", 0.2833, 0.1696, 0.8221], ["O", 0.8111, 0.1108, 0.5595], ["Si", 0.3729, 0.4515, 0.7313], ["Si", 0.4959, 0.1337, 0.6301], ["N", 0.2675, 0.4635, 0.7704], ["O", 0.4118, 0.8121, 0.8459], ["Si", 0.9138, 0.0988, 0.6787], ["Si", 0.6817, 0.7483, 0.7767], ["O", 0.1543, 0.871, 0.7353], ["Si", 0.2019, 0.4507, 0.8179], ["N", 0.8889, 0.629, 0.8827], ["N", 0.7349, 0.8122, 0.9223], ["O", 0.4302, 0.5782, 0.8368], ["O", 0.0849, 0.7959, 0.6636], ["Si", 0.3925, 0.9501, 0.8311], ["Si", 0.835, 0.8941, 0.8358], ["Si", 0.5329, 0.6903, 0.7281], ["N", 0.621, 0.7101, 0.5281], ["O", 0.4517, 0.4797, 0.4604], ["Si", 0.8805, 0.8556, 0.4913], ["Si", 0.9123, 0.329, 0.7211], ["O", 0.2847, 0.7161, 0.7865], ["Si", 0.4299, 0.3555, 0.9358], ["Si", 0.7716, 0.9235, 0.6245], ["N", 0.1071, 0.3226, 0.8135], ["N", 0.1668, 0.7149, 0.4701], ["O", 0.8171, 0.439, 0.7206], ["N", 0.7587, 0.7519, 0.8219], ["O", 0.9158, 0.8318, 0.7159], ["O", 0.9117, 0.2475, 0.6792], ["O", 0.4029, 0.0394, 0.8696], ["N", 0.4501, 0.5748, 0.7119], ["Si", 0.7057, 0.0214, 0.5428], ["N", 0.2596, 0.9501, 0.8023], ["O", 0.9281, 0.8606, 0.8727], ["N", 0.2003, 0.9455, 0.509], ["Si", 0.18, 0.7625, 0.6279], ["O", 0.8569, 0.8009, 0.6184], ["O", 0.4631, 0.7992, 0.5855], ["O", 0.4404, 0.2052, 0.6692], ["N", 0.5286, 0.7196, 0.7795], ["Si", 0.3598, 0.3924, 0.4845], ["Si", 0.6459, 0.3586, 0.8829], ["N", 0.1191, 0.252, 0.8953], ["O", 0.4365, 0.5161, 0.6313], ["Si", 0.4453, 0.1832, 0.7178], ["O", 0.8565, 0.3622, 0.4357], ["Si", 0.1859, 0.8273, 0.7813], ["Si", 0.0115, 0.5975, 0.5719], ["O", 0.5626, 0.6687, 0.895], ["N", 0.9719, 0.7693, 0.9511], ["N", 0.3208, 0.7247, 0.6503], ["Si", 0.5371, 0.5486, 0.8697], ["Si", 0.7951, 0.6047, 0.841], ["N", 0.0624, 0.3606, 0.7309], ["N", 0.8175, 0.7229, 0.4735], ["Si", 0.7468, 0.5491, 0.6975], ["N", 0.6362, 0.2027, 0.451], ["Si", 0.8442, 0.0984, 0.7698], ["Si", 0.6036, 0.767, 0.5735], ["N", 0.6336, 0.6314, 0.9795], ["O", 0.754, 0.493, 0.5186], ["N", 0.8514, 0.0633, 0.6326], ["Si", 0.535, 0.1802, 0.4876], ["Si", 0.5281, 0.2712, 0.5587], ["Si", 0.7877, 0.9062, 0.7152], ["O", 0.8864, 0.5715, 0.8017], ["O", 0.7259, 0.3224, 0.9234], ["O", 0.4962, 0.8156, 0.7041], ["O", 0.4224, 0.2126, 0.9217], ["N", 0.5509, 0.0643, 0.7224], ["Si", 0.8061, 0.6612, 0.6218], ["Si", 0.0932, 0.8477, 0.4952], ["Si", 0.7025, 0.6273, 0.4978], ["Si", 0.05, 0.8815, 0.7006], ["N", 0.649, 0.6018, 0.4464], ["N", 0.1132, 0.6655, 0.597], ["Si", 0.1965, 0.2566, 0.8491], ["Si", 0.4122, 0.705, 0.8119], ["N", 0.7061, 0.125, 0.7927], ["Si", 0.7309, 0.1327, 0.8452], ["Si", 0.2717, 0.001, 0.4697], ["O", 0.6427, 0.1674, 0.6211], ["Si", 0.6076, 0.7326, 0.9366], ["N", 0.3422, 0.8903, 0.4384], ["O", 0.4278, 0.072, 0.4678], ["O", 0.0408, 0.023, 0.6849], ["N", 0.6509, 0.6564, 0.6114], ["N", 0.6102, 0.2113, 0.8661], ["Si", 0.7096, 0.9632, 0.9123], ["Si", 0.1954, 0.3967, 0.9073], ["Si", 0.2474, 0.0909, 0.7811], ["N", 0.514, 0.4255, 0.8996], ["Si", 0.6092, 0.0214, 0.7694], ["O", 0.8244, 0.3181, 0.5889], ["Si", 0.776, 0.2062, 0.9504], ["O", 0.0555, 0.7737, 0.7986], ["Si", 0.3829, 0.8526, 0.6224], ["N", 0.9852, 0.9173, 0.4581], ["N", 0.1709, 0.0922, 0.4391], ["N", 0.2907, 0.4147, 0.9475], ["Si", 0.5811, 0.5133, 0.6216], ["N", 0.6943, 0.8919, 0.7569], ["N", 0.6091, 0.4095, 0.5809], ["N", 0.6891, 0.6562, 0.7313], ["N", 0.101, 0.5608, 0.8336], ["O", 0.4534, 0.3257, 0.7344], ["N", 0.272, 0.3915, 0.8613], ["O", 0.1338, 0.1262, 0.9839], ["O", 0.8969, 0.985, 0.8005], ["N", 0.7303, 0.9855, 0.8608], ["Si", 0.5023, 0.1216, 0.8931], ["Si", 0.0062, 0.53, 0.876], ["Si", 0.3584, 0.5842, 0.6679], ["N", 0.4668, 0.9795, 0.6433], ["O", 0.0586, 0.4959, 0.4535], ["O", 0.2949, 0.3004, 0.4526], ["O", 0.2442, 0.8885, 0.6088], ["N", 0.6792, 0.9141, 0.5815], ["Si", 0.9603, 0.2676, 0.8952], ["N", 0.2579, 0.4839, 0.6926], ["N", 0.5939, 0.1342, 0.5337], ["O", 0.0403, 0.5647, 0.5255], ["Si", 0.785, 0.1778, 0.6025], ["O", 0.5739, 0.0218, 0.9203], ["N", 0.9047, 0.2392, 0.7651], ["Si", 0.1368, 0.568, 0.4876], ["N", 0.9296, 0.2531, 0.9491], ["O", 0.2538, 0.484, 0.5015], ["Si", 0.0555, 0.2607, 0.7712], ["O", 0.8423, 0.6162, 0.6673], ["N", 0.8679, 0.559, 0.5863], ["O", 0.5003, 0.9913, 0.8004], ["O", 0.0696, 0.5967, 0.7477], ["Si", 0.553, 0.942, 0.6859], ["O", 0.1107, 0.1231, 0.7675], ["N", 0.7972, 0.0477, 0.9451], ["O", 0.1489, 0.6207, 0.9861], ["N", 0.4891, 0.8033, 0.96], ["N", 0.4519, 0.2988, 0.5131], ["Si", 0.8873, 0.7666, 0.9101], ["O", 0.7719, 0.9516, 0.5044]]}, "structure_after_r2scan": {"lattice_angstrom": [[10.99, 0.0, 0.0], [0.0, 10.99, 0.0], [0.0, 0.0, 32.78]], "sites_fractional": [["Si", 0.0307, 0.0157, 0.4229], ["Si", 0.2293, 0.2206, 0.4161], ["Si", 0.9615, 0.453, 0.4183], ["Si", 0.2467, 0.7639, 0.4288], ["Si", 0.4531, 0.9839, 0.4214], ["Si", 0.7395, 0.2642, 0.4227], ["Si", 0.5228, 0.5304, 0.4224], ["Si", 0.7419, 0.7099, 0.4261], ["Ge", 0.1102, 0.357, 0.3763], ["Si", 0.3758, 0.1264, 0.3741], ["Ge", 0.1206, 0.8666, 0.3764], ["Si", 0.371, 0.6338, 0.3816], ["Ge", 0.6156, 0.3812, 0.3766], ["Si", 0.8757, 0.1253, 0.3825], ["Ge", 0.624, 0.8686, 0.3884], ["Si", 0.8745, 0.6163, 0.3789], ["Si", 0.9891, 0.2388, 0.334], ["Ge", 0.2483, 0.9969, 0.3345], ["Si", 0.9944, 0.7428, 0.3357], ["Ge", 0.2477, 0.4984, 0.3386], ["Si", 0.4996, 0.2506, 0.3344], ["Ge", 0.7481, 0.9967, 0.34], ["Si", 0.4978, 0.7533, 0.3386], ["Ge", 0.7491, 0.5002, 0.3345], ["Si", 0.1236, 0.1264, 0.2934], ["Si", 0.3764, 0.3736, 0.2934], ["Si", 0.1236, 0.6264, 0.2934], ["Si", 0.3764, 0.8736, 0.2934], ["Si", 0.6236, 0.1264, 0.2934], ["Si", 0.8764, 0.3736, 0.2934], ["Si", 0.6236, 0.6264, 0.2934], ["Si", 0.8764, 0.8736, 0.2934], ["Si", 0.9986, 0.0014, 0.2524], ["Si", 0.2514, 0.2486, 0.2524], ["Si", 0.9986, 0.5014, 0.2524], ["Si", 0.2514, 0.7486, 0.2524], ["Si", 0.4986, 0.0014, 0.2524], ["Si", 0.7514, 0.2486, 0.2524], ["Si", 0.4986, 0.5014, 0.2524], ["Si", 0.7514, 0.7486, 0.2524], ["Ge", 0.1236, 0.3736, 0.2105], ["Si", 0.3764, 0.1264, 0.2105], ["Ge", 0.1236, 0.8736, 0.2105], ["Si", 0.3764, 0.6264, 0.2105], ["Ge", 0.6236, 0.3736, 0.2105], ["Si", 0.8764, 0.1264, 0.2105], ["Ge", 0.6236, 0.8736, 0.2105], ["Si", 0.8764, 0.6264, 0.2105], ["Si", 0.9986, 0.2486, 0.1676], ["Ge", 0.2514, 0.0014, 0.1676], ["Si", 0.9986, 0.7486, 0.1676], ["Ge", 0.2514, 0.5014, 0.1676], ["Si", 0.4986, 0.2486, 0.1676], ["Ge", 0.7514, 0.0014, 0.1676], ["Si", 0.4986, 0.7486, 0.1676], ["Ge", 0.7514, 0.5014, 0.1676], ["Si", 0.1236, 0.1264, 0.1257], ["Si", 0.3764, 0.3736, 0.1257], ["Si", 0.1236, 0.6264, 0.1257], ["Si", 0.3764, 0.8736, 0.1257], ["Si", 0.6236, 0.1264, 0.1257], ["Si", 0.8764, 0.3736, 0.1257], ["Si", 0.6236, 0.6264, 0.1257], ["Si", 0.8764, 0.8736, 0.1257], ["Si", 0.0022, 0.9981, 0.0835], ["Si", 0.2461, 0.2534, 0.0821], ["Si", 0.9979, 0.498, 0.0831], ["Si", 0.2507, 0.7483, 0.0829], ["Si", 0.4988, 0.0016, 0.0845], ["Si", 0.7606, 0.2464, 0.0861], ["Si", 0.4925, 0.5078, 0.0874], ["Si", 0.7536, 0.7529, 0.0832], ["Ge", 0.1083, 0.3658, 0.0366], ["Si", 0.3918, 0.1405, 0.0423], ["Ge", 0.1178, 0.8639, 0.0381], ["Si", 0.3711, 0.6171, 0.0414], ["Ge", 0.6384, 0.3926, 0.0529], ["Si", 0.881, 0.1224, 0.0418], ["Ge", 0.619, 0.8735, 0.0415], ["Si", 0.893, 0.6376, 0.0408], ["Si", 0.0025, 0.2187, 0.9908], ["Ge", 0.2264, 0.0364, 0.0086], ["Si", 0.0239, 0.7228, 0.9892], ["Ge", 0.2336, 0.5025, 0.9962], ["Si", 0.5406, 0.2646, 0.0092], ["Ge", 0.7304, 0.0294, 0.9992], ["Si", 0.5049, 0.7317, 0.0025], ["Ge", 0.7235, 0.5476, 0.0076], ["Si", 0.7453, 0.4493, 0.5662], ["O", 0.4793, 0.3634, 0.979], ["O", 0.8435, 0.194, 0.8654], ["O", 0.0806, 0.5146, 0.9124], ["O", 0.6267, 0.4896, 0.6648], ["N", 0.6592, 0.5009, 0.8518], ["Si", 0.0011, 0.637, 0.7932], ["N", 0.6775, 0.9071, 0.6709], ["O", 0.3044, 0.1364, 0.7398], ["Si", 0.1295, 0.493, 0.7299], ["O", 0.4163, 0.2123, 0.5895], ["N", 0.6619, 0.1892, 0.99], ["N", 0.8077, 0.0607, 0.72], ["O", 0.9127, 0.4068, 0.8746], ["O", 0.2643, 0.1785, 0.8198], ["O", 0.7986, 0.1135, 0.5591], ["Si", 0.3479, 0.4598, 0.7294], ["Si", 0.4753, 0.1397, 0.6282], ["N", 0.2433, 0.4728, 0.7684], ["O", 0.3894, 0.8217, 0.8453], ["Si", 0.8901, 0.1074, 0.6787], ["Si", 0.6575, 0.7562, 0.7759], ["O", 0.132, 0.8773, 0.7344], ["Si", 0.1803, 0.4594, 0.8165], ["N", 0.8678, 0.6355, 0.882], ["N", 0.7162, 0.8196, 0.9217], ["O", 0.4094, 0.5873, 0.8368], ["O", 0.0646, 0.8097, 0.6618], ["Si", 0.3697, 0.9594, 0.8302], ["Si", 0.8122, 0.9007, 0.8351], ["Si", 0.5082, 0.6977, 0.7272], ["N", 0.6021, 0.7158, 0.5262], ["O", 0.4372, 0.4806, 0.4578], ["Si", 0.8699, 0.8594, 0.492], ["Si", 0.8874, 0.3372, 0.7209], ["O", 0.2612, 0.7239, 0.7865], ["Si", 0.411, 0.362, 0.9352], ["Si", 0.7511, 0.9286, 0.6243], ["N", 0.0874, 0.3305, 0.812], ["N", 0.1589, 0.7165, 0.4711], ["O", 0.7905, 0.4456, 0.7204], ["N", 0.7358, 0.7592, 0.8211], ["O", 0.8938, 0.8398, 0.7145], ["O", 0.8858, 0.2559, 0.6789], ["O", 0.3818, 0.0484, 0.8689], ["N", 0.4256, 0.5832, 0.7102], ["Si", 0.6933, 0.0245, 0.5423], ["N", 0.2368, 0.959, 0.8012], ["O", 0.9064, 0.8675, 0.8718], ["N", 0.1939, 0.9477, 0.5089], ["Si", 0.1595, 0.7745, 0.6264], ["O", 0.8371, 0.8064, 0.6183], ["O", 0.4442, 0.806, 0.5835], ["O", 0.4199, 0.2119, 0.6671], ["N", 0.5045, 0.7261, 0.7787], ["Si", 0.3493, 0.3949, 0.4843], ["Si", 0.627, 0.366, 0.8825], ["N", 0.1007, 0.2587, 0.8937], ["O", 0.4144, 0.5251, 0.6296], ["Si", 0.4224, 0.1907, 0.7159], ["O", 0.8506, 0.3639, 0.435], ["Si", 0.1629, 0.8352, 0.7806], ["Si", 0.9929, 0.6061, 0.571], ["O", 0.5431, 0.6763, 0.8946], ["N", 0.9563, 0.7741, 0.9495], ["N", 0.2994, 0.7338, 0.6482], ["Si", 0.5169, 0.556, 0.8692], ["Si", 0.7736, 0.6126, 0.8403], ["N", 0.0373, 0.3706, 0.73], ["N", 0.8054, 0.7273, 0.4738], ["Si", 0.7222, 0.5561, 0.697], ["N", 0.6277, 0.2049, 0.4497], ["Si", 0.8218, 0.1053, 0.7692], ["Si", 0.585, 0.7726, 0.572], ["N", 0.619, 0.6363, 0.9783], ["O", 0.7376, 0.4979, 0.518], ["N", 0.8284, 0.0694, 0.6327], ["Si", 0.5268, 0.185, 0.4872], ["Si", 0.5156, 0.2756, 0.5586], ["Si", 0.7648, 0.9131, 0.7147], ["O", 0.8645, 0.5792, 0.8011], ["O", 0.7091, 0.3295, 0.9229], ["O", 0.4725, 0.8234, 0.7031], ["O", 0.4035, 0.2192, 0.9217], ["N", 0.5281, 0.0724, 0.7212], ["Si", 0.7858, 0.6672, 0.6213], ["Si", 0.0838, 0.8516, 0.4962], ["Si", 0.6892, 0.6323, 0.4979], ["Si", 0.0279, 0.8909, 0.6997], ["N", 0.6385, 0.6057, 0.4453], ["N", 0.0945, 0.6768, 0.5951], ["Si", 0.1775, 0.2643, 0.8474], ["Si", 0.3894, 0.7137, 0.8116], ["N", 0.6837, 0.1319, 0.7921], ["Si", 0.7103, 0.1397, 0.8444], ["Si", 0.2659, 0.003, 0.4702], ["O", 0.622, 0.176, 0.6179], ["Si", 0.5892, 0.7396, 0.936], ["N", 0.3344, 0.8928, 0.438], ["O", 0.4197, 0.0747, 0.4672], ["O", 0.0179, 0.0332, 0.6849], ["N", 0.6314, 0.6619, 0.6096], ["N", 0.5907, 0.2184, 0.866], ["Si", 0.6895, 0.9701, 0.9115], ["Si", 0.1765, 0.4039, 0.9059], ["Si", 0.225, 0.0992, 0.7792], ["N", 0.495, 0.4327, 0.8993], ["Si", 0.5865, 0.0299, 0.7684], ["O", 0.8053, 0.323, 0.5873], ["Si", 0.7604, 0.2128, 0.9495], ["O", 0.032, 0.7825, 0.7979], ["Si", 0.3636, 0.8596, 0.6204], ["N", 0.9774, 0.9198, 0.4592], ["N", 0.1647, 0.0922, 0.4384], ["N", 0.2718, 0.4211, 0.9465], ["Si", 0.5593, 0.5208, 0.6207], ["N", 0.6707, 0.8996, 0.7562], ["N", 0.5905, 0.4161, 0.5802], ["N", 0.6644, 0.6636, 0.7304], ["N", 0.0787, 0.5685, 0.8324], ["O", 0.428, 0.3337, 0.7321], ["N", 0.2519, 0.3997, 0.8597], ["O", 0.1217, 0.1301, 0.982], ["O", 0.8747, 0.9924, 0.8001], ["N", 0.7086, 0.9927, 0.8601], ["Si", 0.4824, 0.1283, 0.8927], ["Si", 0.9857, 0.5369, 0.8751], ["Si", 0.3349, 0.5927, 0.666], ["N", 0.447, 0.986, 0.6416], ["O", 0.0529, 0.4968, 0.4535], ["O", 0.2836, 0.3021, 0.4527], ["O", 0.2256, 0.8979, 0.6064], ["N", 0.6627, 0.918, 0.5803], ["Si", 0.9426, 0.2736, 0.894], ["N", 0.2325, 0.494, 0.6907], ["N", 0.5829, 0.1383, 0.5328], ["O", 0.0277, 0.5643, 0.5256], ["Si", 0.7674, 0.1825, 0.6016], ["O", 0.5539, 0.0283, 0.92], ["N", 0.8821, 0.2465, 0.7644], ["Si", 0.1268, 0.5696, 0.4888], ["N", 0.9145, 0.2575, 0.9485], ["O", 0.2447, 0.4864, 0.5018], ["Si", 0.0328, 0.2692, 0.77], ["O", 0.8198, 0.6196, 0.6665], ["N", 0.8494, 0.5662, 0.5854], ["O", 0.4767, 0.0009, 0.7992], ["O", 0.0457, 0.6064, 0.7466], ["Si", 0.5307, 0.949, 0.685], ["O", 0.0877, 0.1313, 0.7663], ["N", 0.7796, 0.0541, 0.9436], ["O", 0.1382, 0.63, 0.9849], ["N", 0.4725, 0.8081, 0.9604], ["N", 0.4443, 0.3034, 0.5117], ["Si", 0.8674, 0.7734, 0.9093], ["O", 0.759, 0.9549, 0.5034]]}, "definitions": "The barrier for holes is the channel's valence edge less the insulator's, and that for electrons is the insulator's conduction edge less the channel's. By our own rule, the glass's valence edge passes over one filled level for every 20 anions, which in oxides usually puts it 0.2 to 0.7 eV under the highest, and with nitrogen can put it further. Its conduction edge passes over up to as many empty levels that are spread over fewer than ten atoms.", "notes_on_the_results": {"why_null": "Most of this design's stacks have no gap, so charge can cross their interfaces and pin the line-up. The mean barriers are left null, as are those of each stack with no gap."}, "run_times": ["r²SCAN and HSE06 on the channel's crystal in our DFT code (8 atoms): 120 s on 16 vCPUs (Intel Xeon).", "melt, quench and vibrations of the glass with PET-MAD, 6 runs (125 atoms): 1,807 to 3,124 s each on 4 vCPUs (AMD EPYC).", "r²SCAN relaxation of the glass in our DFT code, 5 runs (125 atoms): 89 to 434 s each on 16 vCPUs (AMD EPYC).", "levels of the glass in our DFT code, once with HSE06 and twice with dielectric-dependent PBE0, 5 runs (125 atoms): 281 to 481 s each on 16 vCPUs (AMD EPYC, Intel Xeon).", "r²SCAN relaxation of the glass in our DFT code, with no result: 279 s on 16 vCPUs (AMD EPYC).", "melt and quench of the insulator on the channel with PET-MAD, 10 runs (244 atoms): 1,077 to 2,234 s each on 16 vCPUs (AMD EPYC).", "r²SCAN relaxation of the stack in our DFT code, 10 runs (244 atoms): 136 to 383 s each on 16 vCPUs (Intel Xeon)."]}